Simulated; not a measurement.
{"formula": "Gd(SO4)(OH)", "space_group": "P2_1/c", "property": "a calculation that gave no result", "of": {"calculation": "magnetocrystalline anisotropy", "settings": {"functional": "r2SCAN", "self-consistent": true}}, "method": {"name": "magnetocrystalline anisotropy, for the crystal as relaxed in r²SCAN", "program": "dft"}, "notes": ["The remaining notes are on the crystal's structure and ground state.", "The gap in r²SCAN is typically 20 to 30% too narrow, by our tests.", "r²SCAN can choose the wrong magnetic order, or give one to a crystal that really has none."], "caution": "The crystal's structure or ground state is in some doubt; see the notes after the results.", "structure": {"cell": {"a": 4.413, "b": 12.254, "c": 6.953, "beta": 111.02}, "sites": [["Gd", "4e", 0.1639, 0.0618, 0.3014], ["H", "4e", 0.2128, 0.6541, -0.0206], ["S", "4e", 0.4119, 0.1475, 0.8917], ["O", "4e", 0.1982, 0.0687, 0.9511], ["O", "4e", 0.2353, 0.2503, 0.8268], ["O", "4e", 0.235, 0.5826, 0.0432], ["O", "4e", 0.2917, 0.6661, 0.431], ["O", "4e", 0.4808, 0.0991, 0.7176]], "relaxed_in": "r²SCAN", "starting_structure": "a measured one from the Crystallography Open Database"}, "ground_state": {"method": "r²SCAN", "program": "dft", "energy_above_hull_meV_per_atom": 0, "magnetic_order": "antiferromagnetic", "kind_of_order_is_decided_in_this_method": false}, "notes_on_the_results": {"notes": ["The anisotropy is not settled, since the spins' response to spin–orbit coupling comes out unstable. An unstable response may be the method's fault, or the calculated collinear order may be no minimum.", "The remaining notes are on the crystal's structure and ground state.", "The magnetic order is undecided, since the lowest states are too close to rank with confidence."]}, "run_times": {"this_calculation": ["r²SCAN single point with force-theorem magnetic anisotropy, stopped by an error, 3 runs (32 atoms, 30 k-points, spin-polarised): 2.0 to 2.4 min each on 16 vCPUs (AMD EPYC), summing to 6.7 min."]}}